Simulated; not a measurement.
{"subject": "A step of wet etching: the Si–H bond of Si(SiH₃)₃–H, attacked in water by F⁻, with 4 further water molecules", "context": "The cluster is a free molecule that stands for one site of silicon, with no lattice to hold it. The etchant is met in ammonium fluoride and buffered HF. Clusters and etchants are crossed systematically, so this needn't be a workable etch, and one step's rate isn't a film's etch rate.", "cluster_smiles": "[SiH3][Si:1]([SiH3])([SiH3])[H:2]", "etchant_smiles": "[F-:3]", "numbered_atoms": "1 is the centre, 2 leaves it, and 3 or an atom like it attacks. Protons on N, O, S and halogens are free to move, so the names are of the starting forms.", "total_charge": -1, "method": {"search": "A learned potential (OrbMol-v2), with a correction for the solvent that we fitted to DFT, searched at random for the complexes, intermediates and saddles, with protons passing directly or by way of the other molecules. It kept only paths on which the named etchant breaks the named bond, though a water may bind the centre too, and which leave the cluster's other bonds whole. So an attack by another of the molecules, on another bond or on a capping group may be faster. Most of that search ran on a quicker network that we taught to copy the potential, which then refined the lowest. All structures are closed shells, so no path by way of radicals, or of the solid's own electrons and holes, was searched.", "structures_and_vibrations": "B3LYP-D4 in PySCF, in a C-PCM continuum of water with SMD's radii (but at least 2 Å for metals), then converged the lowest candidates, followed each saddle downhill to both its ends by relaxations in short steps, and gave the vibrations, by differences of its forces. Its basis is def2-SVP on H to F, and def2-TZVP on heavier atoms without the main groups' f functions, with diffuse functions on N, chalcogens and halogens. Every structure, vibration and energy here is from DFT or beyond. ", "energies": "Final energies are single points by PySCF, in the def2-TZVPD basis with density fitting, in SMD's continuum of water at 25 °C, with SMD18's radii for Br and I and at least 2 Å for each metal. Elements past Kr have def2's scalar-relativistic core potentials, and there is no other relativity, no spin–orbit coupling and no counterpoise correction. The second continuum is C-PCM, with 1.2 times the van der Waals radii (1.32 Å for H, and at least 2.4 Å for metals) and no surface tensions. The values in a vacuum are on the same structures. There most ions with two or more negative charges don't bind their last electrons, which only the basis holds in. CCSD(T) is a composite estimate of its basis limit in a vacuum, with ωB97M-V's solvation energy added: Hartree–Fock in quadruple zeta, MP2's correlation extrapolated from triple and quadruple zeta (both by PySCF), and Psi4's DLPNO-CCSD(T) less its local MP2 in triple zeta, with its normal cut-offs, but for a tight one on pairs and looser ones on triples. The bases are jun-cc-pV(n+d)Z for H, B to F and Al to Cl, cc-pwCVnZ for the d block, and aug-cc-pwCVnZ less its highest diffuse shell for the heavier p block, with core potentials from Cu on. The d block's outer cores and the heavier p block's d shells are correlated, and other cores are frozen. On 14 small reactions of ours, the local approximation was 0.014 eV (0.6% of their mean size) from canonical CCSD(T) on average, and at most 0.04 eV (3%), and bound every complex a little too weakly.", "charges_and_bond_orders": "Charges, Wiberg's bond orders (both in intrinsic atomic orbitals) and frontier levels are ωB97M-V's in SMD. Atoms are numbered by their lines in that point's own structure, and angles are in degrees.", "free_energies": "A free energy adds to each method's energy the zero-point and thermal terms of a rigid rotor and harmonic oscillator, with Grimme's free-rotor entropy for soft modes, at 1 mol/L. Each state is the lowest arrangement that was found for it, with no symmetry number or entropy of conformers, so values are for one bond. Changes of conformer and of hydrogen bonds, the moves of protons away from an intermediate's centre or within the reactants' and products' complexes, and a metal's uptake of water are all taken to be fast.", "barriers_and_rates": "The barrier is the largest rise in free energy along the path, from the separate reactants, their complex, or any intermediate that is reached before that rise's top. B3LYP-D4, with estimated thermal terms, judges which minima off the path are so reached. But where such a minimum seemed deep enough to raise the barrier, and its way in lay within about 30 kJ/mol of that top, ωB97M-V at 25 °C settles it for all methods. Every method's barrier is along the path that is lowest by ωB97M-V, which needn't be its own lowest. Rates are Eyring's, with no tunnelling or recrossing. The continuum is that of pure water at 25 °C at every temperature, which is a rough stand-in for a hot or concentrated bath, and its own entropy is counted in the energy. Bringing molecules together costs a gas's entropy here, so a barrier from the separate reactants probably grows too fast with temperature, by roughly 15 kJ/mol in 100 K, and these rates give no reliable activation energy."}, "known_errors": "These calculations missed their check against measurements, in every method. On 31 measured rates of molecules in water, ωB97M-V's barriers are 13 kJ/mol (17%) off on average, which is over a hundredfold in rate. It orders 49 of 53 clearly different pairs of molecules' rates rightly, but its differences are about as far off as the measured ones are large. Against 19 etch rates of Si, Ge and their compounds, each taken as one site's barrier, it's 27 kJ/mol (30%) off, and orders only 16 of 21 clear pairs rightly, so it doesn't predict selectivities. Its 22 activation energies are 30 kJ/mol (51%) too low on average. No molecule tested an oxidation, fluoride's attack on Si, or any bond of Si or Ge but Si–O, and nothing tested HfO₂, ZrO₂, a low-k film or any III–V compound but AlN. For Si–Si and Si–H bonds, ωB97M-V's barriers are 4 kJ/mol (5%) off on average against five etch rates of silicon, in baths with no oxidant. In our own tests, three new searches in place of the one, with an earlier and less thorough way of following them up, moved 102 barriers by 4 kJ/mol (6%) on average, 13 of them by over 10, and by at most 26. Converging and vibrating the structures again in a triple-zeta basis on every atom moved 21 smaller cases' barriers by 1.2 kJ/mol (1.4%) on average, and by at most 4. The forces leave out the grid's response. Adding it, on a finer grid, moved 34 structures' free energies by 0.3 kJ/mol on average (0.4% of a typical barrier), and by at most 3.", "separate_reactants": {"about": "The zero of every level is the cluster alone at 1 mol/L, and the etchant together with its waters at 1 mol/L, each in the continuum. The etchant's waters are arranged as in a further search, for forms with fewer hydrogen bonds, whose softer vibrations lower the free energy. ", "cluster": {"centre": "Si2", "centre's_charge": -0.0, "centre's_neighbours": [{"atoms": "Si2–H8", "group": "H, which leaves", "length_ang": 1.491, "bond_order": 0.96, "charge": -0.09}, {"atoms": "Si2–Si1", "group": "SiH₃", "length_ang": 2.346, "bond_order": 1.0, "charge": 0.41, "angle_from_the_leaving_atom": 109}, {"atoms": "Si2–Si3", "group": "SiH₃", "length_ang": 2.346, "bond_order": 1.0, "charge": 0.41, "angle_from_the_leaving_atom": 109}, {"atoms": "Si2–Si4", "group": "SiH₃", "length_ang": 2.346, "bond_order": 1.0, "charge": 0.41, "angle_from_the_leaving_atom": 109}], "highest_filled_eV": -9.767, "lowest_empty_eV": 1.078}, "etchant_with_its_waters": {"molecules": "F⁻ + 4 H₂O", "highest_filled_eV": -11.175, "imaginary_modes_counted_as_real_per_cm": ["52i", "10i"]}}, "mechanism": "associative: the centre takes a new group, and the bond breaks afterwards", "lowest_path_found": [{"point": "the reactants' complex", "molecules": "Si₄H₁₀ + F⁻ + 4 H₂O", "free_energy_at_25_C_kJ_per_mol": {"ωB97M-V": 42.4, "PBE0-D3(BJ)": 48.4, "r²SCAN-D4": 42.9, "LC-ωPBE-D3(BJ)": 48.6, "CCSD(T)": 50.2, "ωB97M-V in C-PCM": 46.0}, "energy_without_thermal_terms_by_ωB97M-V_kJ_per_mol": -34.4, "centre": "Si2", "centre's_charge": 0.03, "centre's_neighbours": [{"atoms": "Si2–H5", "group": "H, which leaves", "length_ang": 1.497, "bond_order": 0.94, "charge": -0.12}, {"atoms": "Si2–Si1", "group": "SiH₃", "length_ang": 2.344, "bond_order": 1.0, "charge": 0.42, "angle_from_the_leaving_atom": 108}, {"atoms": "Si2–Si3", "group": "SiH₃", "length_ang": 2.344, "bond_order": 1.0, "charge": 0.42, "angle_from_the_leaving_atom": 108}, {"atoms": "Si2–Si4", "group": "SiH₃", "length_ang": 2.345, "bond_order": 1.0, "charge": 0.42, "angle_from_the_leaving_atom": 108}]}, {"point": "saddle 1", "what": "Between the two ends of its descents, Si2–F6 forms.", "unstable_mode_per_cm": "75i", "that_mode_mostly_changes": ["Si2–F6"], "free_energy_at_25_C_kJ_per_mol": {"ωB97M-V": 75.7, "PBE0-D3(BJ)": 81.6, "r²SCAN-D4": 77.8, "LC-ωPBE-D3(BJ)": 87.0, "CCSD(T)": 88.5, "ωB97M-V in C-PCM": 73.4}, "energy_without_thermal_terms_by_ωB97M-V_kJ_per_mol": -1.4, "centre": "Si2", "centre's_charge": 0.24, "centre's_neighbours": [{"atoms": "Si2–H5", "group": "H, which leaves", "length_ang": 1.487, "bond_order": 0.92, "charge": -0.13}, {"atoms": "Si2–Si1", "group": "SiH₃", "length_ang": 2.432, "bond_order": 0.86, "charge": 0.23, "angle_from_the_leaving_atom": 94}, {"atoms": "Si2–Si3", "group": "SiH₃", "length_ang": 2.338, "bond_order": 0.98, "charge": 0.37, "angle_from_the_leaving_atom": 120}, {"atoms": "Si2–Si4", "group": "SiH₃", "length_ang": 2.339, "bond_order": 0.98, "charge": 0.37, "angle_from_the_leaving_atom": 120}, {"atoms": "Si2–F6", "group": "F", "length_ang": 2.098, "bond_order": 0.18, "charge": -0.68, "hydrogen_bonds_accepted": 2, "angle_from_the_leaving_atom": 82}]}, {"point": "intermediate 1", "what": "an adduct", "molecules": "Si₄H₁₀F⁻ + 4 H₂O", "free_energy_at_25_C_kJ_per_mol": {"ωB97M-V": 69.9, "PBE0-D3(BJ)": 75.5, "r²SCAN-D4": 71.9, "LC-ωPBE-D3(BJ)": 81.6, "CCSD(T)": 83.1, "ωB97M-V in C-PCM": 67.6}, "energy_without_thermal_terms_by_ωB97M-V_kJ_per_mol": -4.4, "centre": "Si2", "centre's_charge": 0.28, "centre's_neighbours": [{"atoms": "Si2–H5", "group": "H, which leaves", "length_ang": 1.489, "bond_order": 0.92, "charge": -0.14}, {"atoms": "Si2–Si1", "group": "SiH₃", "length_ang": 2.341, "bond_order": 0.98, "charge": 0.36, "angle_from_the_leaving_atom": 121}, {"atoms": "Si2–Si3", "group": "SiH₃", "length_ang": 2.447, "bond_order": 0.84, "charge": 0.21, "angle_from_the_leaving_atom": 93}, {"atoms": "Si2–Si4", "group": "SiH₃", "length_ang": 2.341, "bond_order": 0.98, "charge": 0.35, "angle_from_the_leaving_atom": 120}, {"atoms": "Si2–F6", "group": "F", "length_ang": 2.015, "bond_order": 0.21, "charge": -0.67, "hydrogen_bonds_accepted": 2, "angle_from_the_leaving_atom": 84}]}, {"point": "saddle 2", "what": "Between the two ends of its descents, Si2–H5 breaks and H23 moves from O8 to H5.", "unstable_mode_per_cm": "98i", "that_mode_mostly_changes": ["O8–H23", "Si2–H5"], "free_energy_at_25_C_kJ_per_mol": {"ωB97M-V": 138.8, "PBE0-D3(BJ)": 137.7, "r²SCAN-D4": 129.3, "LC-ωPBE-D3(BJ)": 144.0, "CCSD(T)": 150.0, "ωB97M-V in C-PCM": 141.7}, "energy_without_thermal_terms_by_ωB97M-V_kJ_per_mol": 80.4, "centre": "Si2", "centre's_charge": 0.48, "centre's_neighbours": [{"atoms": "Si2–H5", "group": "H₂, which leaves", "length_ang": 2.294, "bond_order": 0.08, "charge": -0.17}, {"atoms": "Si2–Si1", "group": "SiH₃", "length_ang": 2.355, "bond_order": 0.97, "charge": 0.4, "angle_from_the_leaving_atom": 72}, {"atoms": "Si2–Si3", "group": "SiH₃", "length_ang": 2.353, "bond_order": 0.97, "charge": 0.4, "angle_from_the_leaving_atom": 76}, {"atoms": "Si2–Si4", "group": "SiH₃", "length_ang": 2.355, "bond_order": 0.97, "charge": 0.39, "angle_from_the_leaving_atom": 79}, {"atoms": "Si2–F6", "group": "F", "length_ang": 1.685, "bond_order": 0.53, "charge": -0.59, "hydrogen_bonds_accepted": 1, "angle_from_the_leaving_atom": 176}], "other_changing_bonds": [{"atoms": "H5–H23", "length_ang": 0.873, "bond_order": 0.74}, {"atoms": "O8–H23", "length_ang": 1.626, "bond_order": 0.16}]}, {"point": "the products' complex", "molecules": "Si₄H₁₀OF⁻ + H₂ + 3 H₂O", "free_energy_at_25_C_kJ_per_mol": {"ωB97M-V": 18.5, "PBE0-D3(BJ)": 35.4, "r²SCAN-D4": 22.4, "LC-ωPBE-D3(BJ)": 31.3, "CCSD(T)": 32.6, "ωB97M-V in C-PCM": 9.1}, "energy_without_thermal_terms_by_ωB97M-V_kJ_per_mol": -38.6, "centre": "Si2", "centre's_charge": 0.61, "centre's_neighbours": [{"atoms": "Si2–H5", "group": "H₂, which leaves", "length_ang": 4.653, "bond_order": 0, "charge": 0.01}, {"atoms": "Si2–Si1", "group": "SiH₃", "length_ang": 2.351, "bond_order": 0.94, "charge": 0.35}, {"atoms": "Si2–Si3", "group": "SiH₃", "length_ang": 2.35, "bond_order": 0.95, "charge": 0.35}, {"atoms": "Si2–Si4", "group": "SiH₃", "length_ang": 2.349, "bond_order": 0.95, "charge": 0.36}, {"atoms": "Si2–F6", "group": "F", "length_ang": 1.878, "bond_order": 0.34, "charge": -0.7, "hydrogen_bonds_accepted": 0}, {"atoms": "Si2–O9", "group": "OH", "length_ang": 1.838, "bond_order": 0.48, "charge": -0.87, "hydrogen_bonds_accepted": 2}], "imaginary_modes_counted_as_real_per_cm": ["29i"]}], "barrier": {"at_25_C_kJ_per_mol": {"ωB97M-V": 138.8, "PBE0-D3(BJ)": 137.7, "r²SCAN-D4": 129.3, "LC-ωPBE-D3(BJ)": 144.0, "CCSD(T)": 150.0, "ωB97M-V in C-PCM": 141.7}, "range_over_the_methods_kJ_per_mol": 20.7, "that_range_as_percent_of_ωB97M-V's_barrier": 15, "by_ωB97M-V_it_runs": "from the separate reactants to saddle 2", "its_parts_by_ωB97M-V_kJ_per_mol": {"energy_in_a_vacuum": 51.4, "the_continuum": 29.0, "zero_point_energy": -0.7, "thermal_enthalpy": -0.6, "minus_T_times_entropy": 59.8}, "the_same_rise_by_the_structures'_B3LYP-D4_kJ_per_mol": 148.5}, "rates": [{"celsius": 25, "barrier_by_ωB97M-V_kJ_per_mol": 138.8, "log10_of_the_rate_per_second_with_1_mol_per_L_of_etchant": {"ωB97M-V": -11.5, "PBE0-D3(BJ)": -11.3, "r²SCAN-D4": -9.9, "LC-ωPBE-D3(BJ)": -12.4, "CCSD(T)": -13.5, "ωB97M-V in C-PCM": -12.0}, "log10_of_the_dilute_rate_constant_from_the_separate_reactants_by_ωB97M-V_L_per_mol_s": -11.5}, {"celsius": 80, "barrier_by_ωB97M-V_kJ_per_mol": 149.4, "log10_of_the_rate_per_second_with_1_mol_per_L_of_etchant": {"ωB97M-V": -9.2, "PBE0-D3(BJ)": -9.1, "r²SCAN-D4": -7.8, "LC-ωPBE-D3(BJ)": -10.0, "CCSD(T)": -10.9, "ωB97M-V in C-PCM": -9.7}}], "another_path": {"mechanism": "direct: no adduct of the new group was found to lie on the path", "points": ["the reactants' complex", {"point": "saddle 3", "what": "Between the two ends of its descents, Si2–F6 forms, Si2–H5 breaks and H23 moves from O8 to H5.", "unstable_mode_per_cm": "205i", "that_mode_mostly_changes": ["O8–H23", "Si2–H5"], "free_energy_at_25_C_kJ_per_mol": {"ωB97M-V": 151.6, "PBE0-D3(BJ)": 148.8, "r²SCAN-D4": 138.1, "LC-ωPBE-D3(BJ)": 156.8, "CCSD(T)": 164.4, "ωB97M-V in C-PCM": 152.4}, "energy_without_thermal_terms_by_ωB97M-V_kJ_per_mol": 88.8, "centre": "Si2", "centre's_charge": 0.47, "centre's_neighbours": [{"atoms": "Si2–H5", "group": "H₂, which leaves", "length_ang": 2.156, "bond_order": 0.13, "charge": -0.21}, {"atoms": "Si2–Si1", "group": "SiH₃", "length_ang": 2.348, "bond_order": 0.96, "charge": 0.39, "angle_from_the_leaving_atom": 71}, {"atoms": "Si2–Si3", "group": "SiH₃", "length_ang": 2.351, "bond_order": 0.97, "charge": 0.4, "angle_from_the_leaving_atom": 84}, {"atoms": "Si2–Si4", "group": "SiH₃", "length_ang": 2.353, "bond_order": 0.97, "charge": 0.39, "angle_from_the_leaving_atom": 85}, {"atoms": "Si2–F6", "group": "F", "length_ang": 1.709, "bond_order": 0.49, "charge": -0.6, "hydrogen_bonds_accepted": 1, "angle_from_the_leaving_atom": 173}], "other_changing_bonds": [{"atoms": "H5–H23", "length_ang": 0.891, "bond_order": 0.66}, {"atoms": "O8–H23", "length_ang": 1.497, "bond_order": 0.23}]}, "the products' complex"], "barrier_at_25_C_kJ_per_mol": {"ωB97M-V": 151.6, "PBE0-D3(BJ)": 148.8, "r²SCAN-D4": 138.1, "LC-ωPBE-D3(BJ)": 156.8, "CCSD(T)": 164.4, "ωB97M-V in C-PCM": 152.4}}, "net_reaction": {"about": "That bond's reaction with the neutral reagent, between separate molecules in the continuum with no explicit water, each at 1 mol/L but for water, which is pure. Against eight measured equilibria, ωB97M-V's net reactions are 28 kJ/mol (109%) too favourable for the four in which HF replaces a borate's OH, and 6 (47%) off on average for the rest. Against the NBS tables (Wagman et al., J. Phys. Chem. Ref. Data 11, Suppl. 2, 1982), ωB97M-V in SMD hydrates a lone HF 14 kJ/mol (43%) too weakly, and a water 4 kJ/mol (16%) too strongly, which by itself makes the side with HF too high.", "smiles": "F + [SiH3][SiH]([SiH3])[SiH3] >> F[Si]([SiH3])([SiH3])[SiH3] + [H][H]", "free_energy_at_25_C_kJ_per_mol": {"ωB97M-V": -65.8, "PBE0-D3(BJ)": -56.1, "r²SCAN-D4": -70.6, "LC-ωPBE-D3(BJ)": -60.0, "CCSD(T)": -62.2, "ωB97M-V in C-PCM": -70.2}, "energy_without_thermal_terms_by_ωB97M-V_kJ_per_mol": -60.6}, "starts_in_the_search": 9810, "series": ["Si–H, with H or SiH₃ on the centre, in which what changes is the number of SiH₃ groups on the centre", "Si–H, with OH or SiH₃ on the centre, in which what changes is the number of SiH₃ groups on the centre", "Si–H, with F or SiH₃ on the centre, in which what changes is the number of SiH₃ groups on the centre", "Si–H, with SiH₃ or GeH₃ on the centre, in which what changes is the number of GeH₃ groups on the centre", "M–H with three M′H₃ groups, in which what changes is the elements M and M′", "Si–H, with SiH₃ or OSiH₃ on the centre, in which what changes is the number of OSiH₃ groups on the centre", "Si(SiH₃)₃–H with each etchant"], "structures_ang": {"the separate cluster": ["Si -0.854 -2.035 -0.219", "Si -0.554 0.232 0.304", "Si -0.176 1.452 -1.663", "Si 1.281 0.477 1.745", "H 0.366 -2.557 -0.890", "H -1.093 -2.835 1.012", "H -2.010 -2.222 -1.136", "H -1.780 0.748 0.977", "H 1.048 0.942 -2.337", "H 0.017 2.896 -1.365", "H -1.322 1.314 -2.602", "H 1.491 1.907 2.096", "H 1.077 -0.292 3.001", "H 2.510 -0.028 1.078"], "the reactants' complex": ["Si 1.434 -1.998 -1.444", "Si 0.178 -0.190 -2.250", "Si -2.105 -0.490 -1.809", "Si 0.956 1.834 -1.359", "H 0.355 -0.133 -3.736", "F -0.175 -0.316 0.590", "O -1.313 -2.394 1.686", "O 1.908 -0.044 2.114", "O -1.602 1.537 1.723", "O 0.574 2.050 3.437", "H 2.128 -2.695 -2.565", "H 2.485 -1.555 -0.493", "H 0.578 -3.008 -0.770", "H -2.666 0.635 -1.017", "H -2.363 -1.758 -1.080", "H -2.881 -0.555 -3.082", "H 1.472 2.721 -2.442", "H 2.073 1.621 -0.403", "H -0.125 2.581 -0.664", "H -1.913 -2.749 1.015", "H -0.882 -1.615 1.242", "H 1.140 -0.170 1.489", "H 2.627 0.284 1.554", "H -1.083 0.832 1.244", "H -1.704 2.247 1.073", "H -0.245 1.977 2.897", "H 1.147 1.352 3.048"], "saddle 1": ["Si -2.941 -1.047 2.034", "Si -1.524 -0.634 0.101", "Si -2.040 1.645 0.013", "Si 0.424 -1.280 1.222", "H -2.238 -1.601 -0.774", "F -0.399 -0.343 -1.645", "O 1.255 -2.222 -2.602", "O 1.620 2.402 1.100", "O 1.681 1.284 -1.477", "O 3.542 -0.650 -1.927", "H -4.344 -0.538 1.877", "H -2.462 -0.432 3.314", "H -3.103 -2.504 2.349", "H -1.918 2.229 1.380", "H -3.464 1.820 -0.397", "H -1.215 2.479 -0.902", "H 0.233 -2.604 1.879", "H 0.671 -0.297 2.319", "H 1.669 -1.358 0.416", "H 0.873 0.715 -1.536", "H 0.595 -1.575 -2.257", "H 1.342 1.769 1.781", "H 0.965 3.116 1.154", "H 2.932 0.113 -1.742", "H 1.659 1.663 -0.571", "H 4.076 -0.367 -2.684", "H 2.112 -1.782 -2.423"], "intermediate 1": ["Si 2.032 -1.403 -0.994", "Si 1.196 0.776 -0.828", "Si 3.302 1.614 0.094", "Si 0.012 1.358 1.106", "H 1.246 1.706 -1.990", "F -0.522 0.161 -1.684", "O -4.088 -0.254 0.003", "O -0.523 -2.401 1.875", "O -2.755 1.678 -1.613", "O -1.893 -1.800 -0.500", "H 2.204 -1.948 0.385", "H 3.387 -1.411 -1.618", "H 1.195 -2.377 -1.748", "H 3.894 0.786 1.196", "H 3.222 2.994 0.679", "H 4.398 1.710 -0.927", "H 0.793 0.926 2.301", "H -0.107 2.842 1.195", "H -1.359 0.801 1.251", "H -4.054 0.026 0.930", "H -3.311 -0.863 -0.107", "H 0.439 -2.331 1.771", "H -0.736 -1.762 2.574", "H -1.909 1.181 -1.683", "H -3.307 1.100 -1.045", "H -1.354 -1.106 -0.950", "H -1.403 -2.003 0.327"], "saddle 2": ["Si -0.789 -2.667 1.714", "Si -0.392 -1.537 -0.315", "Si -2.186 -0.200 -1.044", "Si 1.707 -0.476 -0.412", "H -0.610 0.029 1.348", "F -0.296 -2.757 -1.473", "O -0.089 3.687 -0.811", "O -0.020 2.453 1.489", "O 2.380 2.299 2.515", "O 0.374 -1.700 -4.056", "H 0.288 -2.379 2.696", "H -2.093 -2.262 2.301", "H -0.820 -4.135 1.468", "H -3.213 -0.061 0.019", "H -2.822 -0.827 -2.235", "H -1.711 1.154 -1.428", "H 1.576 0.923 -0.889", "H 2.356 -0.468 0.924", "H 2.588 -1.215 -1.358", "H -0.088 3.206 0.085", "H -0.576 3.097 -1.403", "H -0.671 2.791 2.122", "H -0.410 0.878 1.377", "H 1.440 2.357 2.134", "H 2.639 1.375 2.384", "H 0.158 -2.180 -3.237", "H 1.281 -1.387 -3.915"], "the products' complex": ["Si 1.763 -2.181 -1.856", "Si 0.641 -1.279 0.003", "Si 1.754 -1.188 2.071", "Si -1.699 -1.074 -0.042", "H -1.630 1.033 3.342", "F 0.287 -3.071 0.439", "O -0.249 2.508 0.867", "O -1.874 3.288 -1.203", "O 0.908 0.480 -0.458", "O -0.389 1.374 -2.715", "H 0.813 -2.897 -2.758", "H 2.471 -1.173 -2.701", "H 2.785 -3.190 -1.448", "H 0.821 -1.485 3.198", "H 2.385 0.130 2.376", "H 2.839 -2.210 2.154", "H -2.237 0.303 -0.219", "H -2.293 -1.607 1.218", "H -2.267 -1.900 -1.149", "H -1.358 3.033 -0.397", "H -0.712 2.128 1.629", "H -2.769 2.953 -1.040", "H -1.162 0.497 3.070", "H 1.841 0.727 -0.552", "H 0.110 1.016 -1.942", "H -0.968 2.053 -2.309", "H 0.190 1.730 0.422"], "saddle 3": ["Si -0.756 -2.781 0.992", "Si -0.571 -1.034 -0.565", "Si -2.500 0.277 -0.864", "Si 1.563 -0.054 -0.717", "H -0.598 -0.219 1.431", "F -0.592 -1.854 -2.064", "O -0.224 3.162 -0.465", "O -0.273 2.092 1.934", "O 2.048 2.070 3.170", "O 1.395 -2.331 -4.008", "H -0.826 -4.101 0.304", "H 0.419 -2.801 1.902", "H -1.987 -2.628 1.813", "H -2.803 1.197 0.256", "H -3.654 -0.649 -1.036", "H -2.373 1.065 -2.119", "H 1.627 0.842 -1.902", "H 1.979 0.703 0.486", "H 2.542 -1.154 -0.940", "H -0.254 2.768 0.465", "H 0.711 3.354 -0.622", "H -1.042 2.331 2.473", "H -0.488 0.646 1.611", "H 1.144 2.087 2.716", "H 2.599 1.529 2.585", "H 0.697 -2.185 -3.343", "H 2.217 -2.332 -3.494"]}, "run_times": ["search by a learned potential (OrbMol-v2) plus a model of solvation (27 atoms): 674 s on 32 vCPUs (Intel Xeon).", "convergence of saddles, with the descents to their ends, by B3LYP-D4 in C-PCM water, in PySCF, 3 runs (27 atoms): 652 to 1,965 s each on 8 vCPUs (AMD EPYC).", "relaxation of the lowest candidates by B3LYP-D4 in C-PCM water, in PySCF, 3 runs (27 atoms): 477 to 598 s each on 8 vCPUs (AMD EPYC).", "vibrations by B3LYP-D4 in C-PCM water, in PySCF, 9 runs (14 to 27 atoms): 98 to 952 s each on 16 vCPUs (AMD EPYC, Intel Xeon).", "def2-TZVPD single points in PySCF, in four functionals in SMD water, and in ωB97M-V also in C-PCM and a vacuum, 12 runs (2 to 27 atoms): 5 to 1,156 s each on 4 vCPUs (AMD EPYC).", "search by a learned potential (OrbMol-v2) plus a model of solvation, 3 runs (13 to 14 atoms): 19 to 417 s each on 16 vCPUs (AMD EPYC).", "relaxation of the lowest candidates by B3LYP-D4 in C-PCM water, in PySCF, 5 runs (2 to 14 atoms): 12 to 125 s each on 4 vCPUs (AMD EPYC).", "vibrations by B3LYP-D4 in C-PCM water, in PySCF, 3 runs (2 to 13 atoms): 4 to 176 s each on 4 vCPUs (AMD EPYC).", "search by a learned potential (OrbMol-v2) plus a model of solvation, 2 runs (2 atoms): 11 to 13 s each on 4 vCPUs (AMD EPYC)."]}